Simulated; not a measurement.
{"formula": "RuAl", "space_group": "Pm-3m", "property": "the elastic constants, and the bulk, shear and Young's moduli", "method": {"name": "small strains, starting from the crystal as relaxed in vdW-DF2", "program": "VASP 6.6.1", "run_in": "vdW-DF2", "as_run": ["VASP strained the relaxed crystal, in vdW-DF2."], "in_general": "The cell is strained slightly along each independent direction, its atoms are relaxed, and the elastic constants are read from the stresses, in the ground state's own method and magnetic order. The moduli are Hill's means for a dense polycrystal at 0 K. They say how a perfect crystal gives at first, and nothing of when it yields or breaks. Our DFT code, VASP or ABINIT gives the forces and stresses, and our own scripts fit the constants to them. Outside our DFT code they also relax the atoms, and they correct VASP's stress for its cutoff."}, "notes": ["VASP strained the relaxed crystal, in vdW-DF2."], "structure": {"cell": {"a": 3.057}, "sites": [["Ru", "1a", 0, 0, 0], ["Al", "1b", 0.5, 0.5, 0.5]], "relaxed_in": "vdW-DF2", "starting_structure": "a measured one from the Crystallography Open Database"}, "values": {"bulk_modulus_in_GPa": 176, "shear_modulus_in_GPa": 88, "Young's_modulus_in_GPa": 226}, "notes_on_the_results": {"notes": ["Elastic constants in GPa (atoms relaxed under strains of about 2%): C₁₁ = 275, C₁₂ = 127, C₄₄ = 98.2.", "A polycrystal, by Hill's mean: bulk modulus 176 GPa, shear modulus 87.9 GPa, Young's modulus 226 GPa, Poisson's ratio 0.29."]}, "run_times": {"this_calculation": ["The learned potential PET-OMat, finite-difference Hessian to precondition DFT's relaxation, 2 runs (2 atoms): 1 s each on 4 vCPUs (Intel Xeon).", "VASP, vdW-DF2 relaxation in a fixed cell for the elastic constants, 2 runs (2 atoms, 27×27×27 k-mesh, 1 step): 2.2 to 3.3 min each on 16 vCPUs.", "Together these used 88 vCPU-minutes."]}}